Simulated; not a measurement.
{"film": "amorphous In–Ga oxide (In:Ga = 3:1)", "defect": "an oxygen vacancy", "method": "Plane-wave PAW DFT in VASP 6.6.1, with the potentials In_d, Ga_d_GW, Zn, O and H, at 450 eV, in a periodic amorphous cell of about 72 metal atoms, made self-consistent at the one k-point (¼, ¼, ¼). Each run begins with a rough one in PBEsol, which in a charged cell gives a BRMIX warning, as it starts from neutral atoms. Every run is a single point at a structure that r²SCAN relaxed in our DFT code, in a cell that a learned potential had quenched. A defect's structure is a minimum from a search about one site. It needn't be the lowest there, nor its charge the stable one. The cell has one defect for about 100 O, and a uniform background cancels any charge. Its O are matched to the perfect film's by the least movement, which also names any vacant site, and a distance from the defect is from the nearest of that site and its H. r²SCAN and LAK are meta-GGAs, and HSE06 is a screened hybrid. A shift is a core electron's binding energy, as XPS sees it, less its element's mean in the perfect cell. An initial-state shift has no hole, and is that of the depth of r²SCAN's 1s level, for the metals too. A shift with the hole comes from the cost in total energy of taking an electron from one atom's O 1s, In 3d, Ga 2p or Zn 2p shell and out of the cell, while the valence electrons relax, without spin, and the atoms and the other core electrons are held. That cost less the 1s level's depth is set against its mean over eight O, or two atoms of that metal, drawn at random from the perfect cell, and the difference is added to the initial-state shift. A defect's cell is aligned with the perfect one on the levels of the half of the atoms that lie furthest from the defect. The atoms described are any hydroxyl's O, the nearest metal to any H on metal and, where electrons are trapped, the nearby metal or pair of metals whose spheres gain most s electrons in r²SCAN. Beside an H, those must also match the metals that hold the electrons in our DFT code. If that leaves no O or no metal, the most changed one is added, which is that within 4 Å whose 1s level the defect moves most, up or down. In, Ga and Zn count as bonded to O within 2.65, 2.35 and 2.5 Å, and to H within 2.45, 2.2 and 2.25, and H to O within 1.3.", "film's_making": "The film is modelled by 8 cubic, periodic and stoichiometric cells of 180 atoms, with no surface and no hydrogen of their own. A learned potential cooled each from a melt, at 10 K/ps from 1,900 to 700 K, at no pressure. r²SCAN relaxed the cells to zero pressure, though a cube keeps a shear stress of about 1 GPa, and aged them: it put a vacancy (neutral, and +2) or a proton at each O, or a hydride beside each metal atom, relaxed, undid that and relaxed again, and kept any form that was over 0.04 eV lower with no O–O or metal–metal bond. A wider search can still find lower ones. A sputtered or ALD film isn't made so, and its structure may differ.", "known_errors": "An initial-state shift can have the wrong sign beside a defect: in our first 450 or so defects, r²SCAN's hole added 0.4 to 1.0 eV at a hydroxyl, and took 0.3 to 1.0 eV from a metal with trapped electrons, 0.2 ± 0.1 from a hydride's metal and 0.1 ± 0.2 from an O beside a vacancy. Beside a charged defect that was alone, with no free carriers, the shifts would be roughly 0.2 eV higher for each positive charge and lower for each negative one, which can be 100% of them, and that isn't added. The few drawn atoms leave the zero of the shifts with a hole unsure by about 0.04 eV, or 8% of a shift of 0.5 eV. In five defects' cells, a cutoff of 600 eV or four k-points moved r²SCAN's shifts by at most 0.01 eV, or 2% of their mean size. Between gases, such shifts were within about 5% of those of PySCF with all electrons, though each metal had only two or three gases. No larger cell was tried, and no second code has repeated a film.", "lab_check": "Against hydroxyls' measured O 1s shifts in eight crystalline hydroxides and oxyhydroxides, r²SCAN's were 14% (0.16 eV) off on average, mostly too small, which passes our bar of 25%. LAK's and HSE06's were 12% off. In amorphous InGaZnO₄, ZnGa₂O₄ and ZnAl₂O₄, seven separations of O 1s from a metal's line, less the same in that metal's own oxide, were 92% (0.23 eV) off in r²SCAN, which misses that bar, though the sources themselves scatter by 0.1 to 0.3 eV. The shifts of metal–metal bonds in GaSe and InSe had the right sign and were 33% too small, but are too few for a test. No shift at a vacancy or a hydride was checked.", "series": "XPS shifts: oxygen vacancies in amorphous In–Ga oxide (In:Ga = 3:1)", "cell": {"name": "cell 3, site 142", "atoms_with_no_defect": "In54 Ga18 O108", "side_Å": 13.35, "film's_density_g/cm³": 6.51}, "charge": "+2", "metals_about_the_vacant_site_in_the_perfect_film": "InGa2", "atoms_within_4_Å_of_the_defect_or_described_below,_by_their_numbers_in_this_cell,_xyz_in_Å": "the vacant site: 0.00 0.00 0.00; Ga 56: 1.90 0.75 -0.05; Ga 70: -0.57 1.28 1.54; O 168: 1.15 0.68 1.66; In 19: -1.65 0.30 -1.50; O 137: -1.57 1.63 0.05; O 178: 1.69 -0.27 -1.56; O 98: -0.76 -1.30 -2.55; O 169: 1.59 2.45 -0.59; O 150: -1.46 0.05 2.60; O 80: -0.31 1.65 -2.55; O 110: -2.95 -0.83 -0.28; Ga 63: -0.11 -2.77 -1.53; In 49: -2.28 -1.70 1.48; O 148: -1.44 -3.06 -0.28; O 139: 3.47 -0.14 0.36; O 104: 1.54 -3.04 -0.86; In 52: 0.88 0.10 -3.45; O 92: -0.79 3.01 2.05; In 13: 3.16 -1.75 -1.25; Ga 61: 0.62 3.31 -2.10", "about_this_form": ["A wider search in r²SCAN has since found a lower form at this site and charge."], "atoms": [{"line": "O 1s of atom 168", "is": "the most changed O within 4 Å", "neighbours_(and_how_many_O_each_metal_has)": "Ga at 1.83 Å (4 O), Ga at 1.87 Å (4 O), In at 2.27 Å (6 O)", "from_the_defect_Å": 2.13, "in_the_perfect_film": "Ga at 1.82 Å (4 O), In at 2.13 Å (6 O), In at 2.28 Å (6 O)", "moved_from_there_Å": 0.74, "initial-state_shift_in_r²SCAN_eV": 0.7, "of_which_the_change_from_the_perfect_film_eV": 0.8, "shift_with_the_hole_eV": {"r²SCAN": 0.93, "LAK": 0.97, "HSE06": 0.95}}, {"line": "In 3d of atom 19", "is": "the most changed metal within 4 Å", "neighbours": "O at 2.05, 2.10, 2.11, 2.11 and 2.18 Å; nearest metal In at 3.20 Å", "from_the_defect_Å": 2.25, "in_the_perfect_film": "O at 2.10, 2.13, 2.17, 2.18, 2.19 and 2.25 Å; nearest metal In at 3.09 Å", "moved_from_there_Å": 0.12, "initial-state_shift_in_r²SCAN_eV": -0.17, "of_which_the_change_from_the_perfect_film_eV": 0.35, "shift_with_the_hole_eV": {"r²SCAN": -0.18, "LAK": -0.22, "HSE06": -0.16}}], "other_atoms_within_4_Å": {"columns": "the atom (and its neighbours), its distance from the defect in Å, its initial-state shift in r²SCAN, and the change in that from the perfect film, in eV", "rows": ["Ga 56 (4 O) 2.04 0.28 -0.04", "Ga 70 (4 O) 2.08 0.12 0.11", "O 137 (In2Ga, was In3) 2.27 -0.05 0.43", "O 178 (In2Ga, was In3Ga) 2.32 0.09 -0.37", "O 98 (In3Ga) 2.96 0.33 -0.09", "O 169 (InGa2) 2.98 -0.08 0.05", "O 150 (In3Ga) 2.98 0.72 -0.01", "O 80 (In3Ga) 3.06 0.13 0.39", "O 110 (In3) 3.08 -0.22 0.47", "Ga 63 (4 O) 3.17 -0.17 0.04", "In 49 (6 O) 3.21 0.46 0.20", "O 148 (InGa2) 3.39 -0.09 0.20", "O 139 (In2Ga2, was InGa2) 3.50 0.54 0.12", "O 104 (In2Ga) 3.51 -0.24 -0.15", "In 52 (6 O, was 5 O) 3.56 -0.49 -0.13", "O 92 (In2Ga) 3.73 0.01 -0.08", "In 13 (6 O) 3.82 -0.03 0.00", "Ga 61 (5 O) 3.97 -0.01 0.20"]}, "initial-state_shifts_in_r²SCAN_of_the_cell's_107_O": {"mean_change_from_the_perfect_film_of_the_12_within_4_Å_eV": 0.15, "greatest_eV": {"here": 0.97, "at_the_same_sites_in_the_perfect_film": 0.73}, "number_over_+0.8_eV": {"here": 2, "at_the_same_sites_in_the_perfect_film": 0}}, "rough_addition_to_the_shifts_beside_the_defect_if_it_were_alone,_with_no_background_or_free_carriers,_as_a_point_charge_in_the_film's_calculated_static_permittivity_eV": 0.34, "mean_seconds_for_one_hole_on_16_vCPUs,_with_the_last_two_starting_from_r²SCAN's_orbitals": {"the start in PBEsol": 484, "r²SCAN": 664, "LAK": 729, "HSE06": 2620}, "run_times": ["r²SCAN ground state, with core levels and field gradients, in VASP, 2 runs (179 to 180 atoms): 653 to 660 s each on 16 vCPUs (AMD EPYC, Intel Xeon).", "single points with a core hole in r²SCAN, then LAK, then HSE06, in VASP, 2 runs (179 atoms): 3,720 to 5,279 s each on 16 vCPUs (Intel Xeon).", "LAK ground state, with core levels and field gradients, in VASP (179 atoms): 1,118 s on 16 vCPUs (AMD EPYC).", "HSE06 ground state, with core levels and field gradients, in VASP (179 atoms): 3,102 s on 16 vCPUs (Intel Xeon)."]}